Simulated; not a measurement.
{"formula": "Cd2(SO4)(OH)2", "space_group": "C2/c", "property": "point defect", "of": {"defect": "Cl on O's site", "site": ["O", "8f", 0.1816, 0.1335, 0.7995]}, "method": {"name": "DD-RSH-CAM supercell at one k-point, with the atoms held where r²SCAN left them after a search in PBEsol, and corrected for its size", "program": "VASP 6.6.1, with our DFT code for the band gap and the permittivities, and pydefect 0.10.1 for the correction", "known_error": "Seventeen donors' levels were 0.19 eV from measured ones on average, but the six deeper than 0.1 eV were 0.4 off and the worst 1.7."}, "notes": ["Charges from +1 to −1 were calculated, in a supercell of 88 atoms whose images lie 10.1 Å apart. There, at one mean-value k-point, away from Γ, VASP relaxed twelve defect structures with PBEsol, and then, with r²SCAN, the best at each charge that the defect held. A relaxation stops, often at its first step in the second functional, once it is predicted to gain under 4 meV more in the first or 8 meV in the second, and that gain is counted. One that runs out of steps may have up to 50 meV left. The size correction (after Kumagai and Oba) uses a static permittivity of 7.0 to 8.1 by axis. Of three sites it is on the one that is lowest at a charge of +1, by 1.20 and 1.26 eV in PBEsol. Its other charges were started only there, and on another site its levels may differ.", "VASP then ran DD-RSH-CAM on four of the defect's structures and on the perfect cell, with the atoms held. Those are the states that were stable in r²SCAN or might become so, and the hybrid hasn't tested any other charge. The valence-band top is the perfect cell's highest level, moved by r²SCAN's step from its k-point to the true top, and the gap of 6.9 eV is DD-RSH-CAM's by our DFT code. DD-RSH-CAM's share of exact exchange falls from 100% at short range to 34% at long range, which is the inverse of the crystal's electronic permittivity, and is half way between at 0.3 Å.", "Only the nearest neighbours are listed, so longer bonds may be left out.", "In our tests on nine oxides of Zn, Cd or main-group metals, DD-RSH-CAM's gap was always wider than the measured one, by 0.7 eV on average. So this gap may be too wide, and levels may lie nearer one edge or both than is given.", "The remaining notes are on the crystal's structure and ground state.", "The gap in r²SCAN is typically 20 to 30% too narrow, by our tests."], "caution": "Some of these results are doubtful; see the notes after them.", "values": {"host_band_gap_eV": 6.92, "stable_charges": [1, -1], "transition_levels": [{"charges": "+1/-1", "above_valence_band_eV": 5.64, "below_conduction_band_eV": 1.28}]}, "structure": {"cell": {"a": 11.602, "b": 7.753, "c": 6.485, "beta": 116.74}, "sites": [["Cd", "8f", 0.2487, 0.0974, 0.1866], ["H", "8f", 0.0904, 0.1398, 0.6931], ["S", "4e", 0, 0.3132, 0.25], ["O", "8f", 0.0417, 0.2056, 0.108], ["O", "8f", 0.1093, 0.4248, 0.4058], ["O", "8f", 0.1816, 0.1335, 0.7995]], "relaxed_in": "r²SCAN", "starting_structure": "a calculated one from the Materials Project"}, "ground_state": {"method": "r²SCAN", "program": "our DFT code", "energy_above_hull_meV_per_atom": 0, "magnetic_order": "none"}, "notes_on_the_results": {"notes": ["As the Fermi level rises through the gap, the defect's charge goes from +1 to −1. (+1/−1) lies 5.64 eV above the valence-band top and 1.28 eV below the conduction-band bottom. It takes more than one electron at once (negative U), and there the charge 0 lies 1.02 eV higher.", "Counting from the valence-band top, the study from r²SCAN's energies, in HSE06's gap of 4.6 eV, has (+1/−1) at 3.82 eV. That puts (+1/−1) 0.75 eV below HSE06's conduction-band bottom.", "At a charge of +1, it has 1 H at 1.86 Å and 3 Cd at 2.56 to 2.64 Å, where O had 1 H at 0.97 Å and 3 Cd at 2.20 to 2.29 Å, and lies 0.4 Å off the site, and one H atom has moved 1.3 Å away from the defect's site. At a charge of −1, it has 3 Cd at 2.48 to 2.63 Å, 1 H at 2.50 Å and 3 O at 2.72 to 3.02 Å, where O had 1 H at 0.97 Å, 3 Cd at 2.20 to 2.29 Å and 2 O at 2.80 to 3.05 Å (of which 1 H is now 3.19 Å away), and lies 0.6 Å off the site, and one H atom has moved 2.9 Å away from the defect's site.", "At a charge of +1, DD-RSH-CAM leaves a force of 1.8 eV/Å, net of any in the perfect cell, on an atom, so that state might gain up to some tenths of an eV by relaxing.", "At a charge of −1 the extra electrons spread widely from each of the search's usual starting structures that settled in PBEsol, whose conduction band lies too low. So three distorted starting structures were relaxed again at a k-point where that band lies 0.94 eV higher. The lowest structure that kept those electrons localised was relaxed in r²SCAN at the usual k-point, and kept them there too."]}, "run_times": {"this_property": ["Our DFT code, r²SCAN DFPT permittivity and Born charges with their ground state (22 atoms, 36 k-points, further k-points of its own for the field's response): 24 s on 16 vCPUs (AMD EPYC).", "Our DFT code, RPA@r²SCAN dielectric matrix at one q-point with its ground state (22 atoms, 2 k-points, 1,087 empty bands, 150 eV screening cutoff): 32 s on 16 vCPUs (Intel Xeon).", "Our DFT code, DD-RSH-CAM single point (22 atoms, 3×3×3 k-mesh): 43 s on 16 vCPUs (AMD EPYC).", "Our DFT code, DD-RSH-CAM's screened stand-in single point with band energies (22 atoms, 3×3×3 k-mesh, bands at 1 k-point): 1.8 min on 16 vCPUs (Intel Xeon).", "Our DFT code, r²SCAN single point (22 atoms, 36 k-points): 15 s on 4 vCPUs (Intel Xeon).", "Our DFT code, HSE06 single point with band energies (22 atoms, 3×3×3 k-mesh, bands at 1 k-point): 52 s on 16 vCPUs (AMD EPYC).", "Our DFT code, r²SCAN single point with band energies (22 atoms, 75 k-points, bands at 4 k-points): 21 s on 4 vCPUs (Intel Xeon).", "Our DFT code, r²SCAN DFPT Γ-point phonons, permittivity and Born charges with their ground state (22 atoms, 36 k-points, further k-points of its own for the field's response): 46 s on 16 vCPUs (AMD EPYC).", "pydefect, finite-size charge corrections, 21 runs: 2 to 4 s each on 4 vCPUs, summing to 54 s.", "Its runs, timed or not, include those on the perfect crystal, and the semilocal search for the defect's structures."]}}